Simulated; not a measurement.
{"material": "amorphous Al₇₀Mg₂₀Ti₁₀ oxide", "family": "silicate glasses and oxynitrides", "design": {"base": "Al", "second": "Ti", "second_percent": 10, "third": "Mg", "third_percent": 20, "fourth": null, "fourth_percent": 0, "nitrogen": 0}, "nominal_atomic_percent": {"Al": 28.57, "Mg": 8.16, "O": 59.18, "Ti": 4.08}, "method": "One cell of this glass, which learned potentials quenched from the melt and DFT then relaxed. One cell's values scatter about the glass's. Springs kept the hot anions from pairing. So fast a quench leaves more disorder than a real glass has, and the composition may really crystallise or unmix. VASP then calculated the cells in r²SCAN+rVV10 at one k-point, without spin. A cell counts as relaxed if no force is over 0.15 eV/Å. A learned potential proposes how the ions follow a strain or a field, and directions in which it slides are pinned. That can leave one cell's modulus a fifth too high. The moduli are Voigt's averages, an upper bound. Neighbours are counted within 1.32 times the cation's usual distance to its three nearest anions, and their means are over the cations. The mean bond length averages each kind of bond's median. The formation energy is from the elements' crystals and molecules, whose runs had their own cutoff and k-meshes, with no correction. The electrons' responses are plain r²SCAN's. The spectrum is of independent electrons on a finer mesh, with the empty bands raised by HSE06's shift. Tauc's line is fitted where α is 30,000 to 200,000 per cm, and no gap is given where it ends well below the cells' lowest transitions. The index is at 633 nm, from ε∞ in a finite field, with that spectrum's dispersion.", "check_against_measurements": {"summary": "Against measurements on dense films and bulk glasses of oxides and oxynitrides, this method's mean error, and its root-mean-square error in a change, were: density 1% low and 5% (45 cases); Young's modulus 18% low and 21% (29 cases); index 1% high and 3% (34 cases); dielectric constant κ 3% low and 37% (76 cases); Tauc gap 13% low and 23% (31 cases, and 1 with no value). Over amorphous materials of all sorts, they were 1% high and 2% for 50 bond lengths, and 1% high and 13% for 53 coordination numbers. No formation energy or thermal conductivity was compared.", "properties": {"density": {"bar": "met", "least_change_taken_as_resolved": "12%"}, "Young's modulus": {"bar": "missed, with an error in a change of 21% (23% among films), against a bar of 11% and 64% for predicting no change", "least_change_taken_as_resolved": "26%"}, "refractive index": {"bar": "missed, with an error in a change of 4.1% among films, against a bar of 3.5% and 19% for predicting no change", "least_change_taken_as_resolved": "7%"}, "dielectric constant κ": {"bar": "missed, with an error in a change of 37% (45% among films), against a bar of 15% and 90% for predicting no change", "least_change_taken_as_resolved": "45%"}, "Tauc gap": {"bar": "missed, with an error in a change of 23%, against a bar of 9% and 39% for predicting no change", "least_change_taken_as_resolved": "26%"}, "mean bond length": {"bar": "missed, with an error in a change of 2.7% among films, against a bar of 2% and 22% for predicting no change", "least_change_taken_as_resolved": "4%"}, "mean coordination number": {"bar": "missed, with an error in a change of 13% (15% among films), against a bar of 10% and 69% for predicting no change", "least_change_taken_as_resolved": "17%"}}}, "atoms_in_the_cell": {"Al": 28, "Mg": 8, "O": 58, "Ti": 4}, "density_g_per_cm3": 3.056, "youngs_modulus_gpa": 126.349, "mean_coordination": 4.525, "mean_bond_length_angstrom": 1.852, "formation_energy_ev_per_atom": -3.185, "static_dielectric_constant": 9.101, "refractive_index": 1.717, "tauc_gap_ev": 4.648, "bulk_modulus_gpa": 93.071, "shear_modulus_gpa": 49.598, "electronic_dielectric_constant": 2.886, "hse06_gap_between_levels_at_gamma_ev": 5.168, "failures": [], "structure_from_the_learned_potential": {"cubic_cell_side_angstrom": 10.401, "positions_angstrom": {"Al": [[6.178, 1.443, 1.275], [10.191, 1.884, 7.589], [5.443, 0.791, 8.743], [4.122, 9.68, 1.475], [5.457, 4.175, 1.216], [6.207, 1.33, 5.707], [6.81, 0.064, 3.481], [3.271, 6.769, 5.863], [4.388, 6.814, 1.656], [3.739, 3.24, 8.017], [8.308, 9.857, 6.383], [2.436, 0.916, 9.538], [5.839, 5.605, 3.879], [8.778, 7.379, 9.944], [3.57, 9.923, 4.738], [10.286, 2.273, 0.109], [3.143, 4.984, 3.344], [2.634, 5.076, 0.105], [6.447, 4.245, 6.44], [6.415, 8.414, 8.639], [2.165, 1.109, 6.406], [1.389, 8.162, 10.396], [3.51, 8.933, 7.911], [0.621, 1.419, 4.167], [0.631, 0.142, 1.863], [9.401, 8.875, 3.788], [2.105, 8.116, 3.202], [0.47, 9.553, 8.244]], "Mg": [[7.51, 7.07, 6.513], [7.324, 3.042, 9.115], [7.905, 2.974, 3.848], [6.818, 8.235, 1.595], [2.85, 2.303, 1.419], [8.478, 0.204, 9.679], [4.768, 5.819, 8.669], [1.565, 4.061, 6.0]], "O": [[5.008, 9.49, 8.763], [4.533, 8.203, 0.664], [7.225, 1.619, 2.655], [9.32, 5.764, 9.44], [9.955, 5.382, 2.701], [1.865, 6.571, 10.345], [5.287, 0.233, 4.617], [2.849, 8.206, 4.949], [2.297, 0.783, 4.66], [0.371, 1.509, 5.949], [5.772, 10.201, 1.861], [1.257, 8.877, 1.608], [7.722, 0.548, 5.124], [7.025, 4.094, 0.404], [4.799, 4.544, 2.815], [6.448, 2.992, 5.217], [4.833, 2.54, 1.133], [1.243, 1.739, 2.419], [8.212, 6.835, 1.121], [10.245, 10.36, 3.451], [9.867, 2.852, 3.902], [7.361, 4.725, 2.973], [6.346, 1.371, 7.417], [7.59, 8.788, 9.926], [2.849, 2.727, 6.628], [1.592, 2.338, 10.174], [5.751, 6.99, 2.75], [9.701, 3.54, 1.131], [1.269, 0.846, 8.108], [3.927, 1.658, 8.846], [6.696, 1.212, 9.982], [6.636, 5.713, 5.478], [1.826, 4.092, 4.086], [1.641, 6.046, 6.079], [4.483, 5.488, 0.409], [10.209, 8.442, 9.544], [0.237, 3.666, 7.418], [9.985, 0.555, 0.521], [3.401, 10.179, 6.661], [0.443, 7.784, 3.911], [7.868, 4.09, 7.502], [9.045, 8.534, 5.476], [4.097, 5.638, 4.827], [3.37, 9.409, 3.002], [2.896, 6.635, 2.607], [2.315, 4.228, 1.645], [9.314, 0.042, 7.747], [2.199, 9.286, 9.16], [9.207, 2.238, 9.08], [3.868, 7.277, 7.453], [3.04, 4.532, 8.914], [6.543, 6.712, 8.432], [9.405, 6.332, 6.659], [7.059, 8.899, 7.09], [0.959, 8.622, 6.882], [5.27, 4.069, 7.727], [3.108, 0.439, 0.694], [7.848, 9.085, 3.03]], "Ti": [[9.421, 4.955, 7.843], [0.377, 7.37, 5.795], [0.479, 3.881, 2.726], [8.453, 5.043, 1.554]]}}, "structure_relaxed_by_dft": {"cubic_cell_side_angstrom": 10.399, "positions_angstrom": {"Al": [[6.177, 1.44, 1.273], [10.186, 1.879, 7.588], [5.449, 0.8, 8.737], [4.108, 9.68, 1.466], [5.454, 4.171, 1.223], [6.203, 1.334, 5.695], [6.809, 0.06, 3.473], [3.262, 6.776, 5.864], [4.38, 6.811, 1.651], [3.737, 3.24, 8.008], [8.307, 9.861, 6.385], [2.434, 0.939, 9.535], [5.836, 5.602, 3.881], [8.797, 7.377, 9.96], [3.567, 9.929, 4.728], [10.288, 2.278, 0.109], [3.145, 4.976, 3.353], [2.628, 5.061, 0.103], [6.448, 4.244, 6.431], [6.408, 8.407, 8.651], [2.155, 1.107, 6.398], [1.403, 8.151, 10.386], [3.513, 8.944, 7.912], [0.62, 1.414, 4.165], [0.662, 0.135, 1.849], [9.404, 8.871, 3.781], [2.107, 8.108, 3.202], [0.476, 9.551, 8.247]], "Mg": [[7.497, 7.071, 6.518], [7.341, 3.058, 9.133], [7.91, 2.974, 3.836], [6.819, 8.231, 1.592], [2.851, 2.304, 1.431], [8.48, 0.205, 9.677], [4.75, 5.817, 8.662], [1.566, 4.074, 6.006]], "O": [[5.01, 9.497, 8.763], [4.51, 8.201, 0.657], [7.229, 1.615, 2.648], [9.309, 5.757, 9.44], [9.967, 5.381, 2.698], [1.866, 6.557, 10.33], [5.284, 0.23, 4.606], [2.868, 8.21, 4.939], [2.3, 0.801, 4.648], [0.359, 1.484, 5.949], [5.762, 10.195, 1.852], [1.256, 8.852, 1.604], [7.717, 0.544, 5.118], [7.024, 4.094, 0.417], [4.801, 4.534, 2.824], [6.452, 2.995, 5.204], [4.828, 2.535, 1.135], [1.232, 1.749, 2.413], [8.226, 6.835, 1.137], [10.26, 10.348, 3.434], [9.869, 2.851, 3.912], [7.366, 4.726, 2.981], [6.346, 1.377, 7.407], [7.594, 8.776, 9.934], [2.831, 2.727, 6.631], [1.595, 2.363, 10.172], [5.75, 6.983, 2.739], [9.686, 3.527, 1.145], [1.27, 0.852, 8.112], [3.932, 1.665, 8.845], [6.701, 1.216, 9.978], [6.643, 5.712, 5.471], [1.83, 4.08, 4.093], [1.632, 6.049, 6.08], [4.475, 5.477, 0.417], [10.216, 8.428, 9.537], [0.229, 3.658, 7.405], [10.014, 0.548, 0.5], [3.387, 10.179, 6.654], [0.448, 7.776, 3.919], [7.861, 4.091, 7.503], [9.037, 8.538, 5.469], [4.092, 5.633, 4.841], [3.348, 9.423, 2.99], [2.9, 6.625, 2.614], [2.313, 4.224, 1.652], [9.314, 0.04, 7.755], [2.198, 9.284, 9.154], [9.207, 2.241, 9.08], [3.852, 7.286, 7.455], [3.04, 4.528, 8.907], [6.518, 6.703, 8.428], [9.384, 6.326, 6.654], [7.072, 8.901, 7.112], [0.946, 8.623, 6.873], [5.256, 4.078, 7.703], [3.073, 0.44, 0.699], [7.85, 9.083, 3.022]], "Ti": [[9.418, 4.95, 7.842], [0.357, 7.365, 5.801], [0.488, 3.871, 2.728], [8.458, 5.042, 1.566]]}}, "run_times": ["melt and quench on the learned potential PET-MAD-S 1.6 (with VASP's single points, to correct its pressure), 6 runs (98 atoms): 6,081 to 10,310 s each on 4 vCPUs (AMD EPYC).", "r²SCAN+rVV10 relaxation in VASP, 6 runs (98 atoms): 272 to 665 s each on 16 vCPUs (AMD EPYC).", "r²SCAN response to a field in VASP, 4 runs (98 atoms): 519 to 1,132 s each on 16 vCPUs (AMD EPYC, Intel Xeon).", "r²SCAN+rVV10 force constants in VASP, 4 runs (98 atoms): 461 to 886 s each on 16 vCPUs (AMD EPYC, Intel Xeon).", "r²SCAN+rVV10 elastic constants in VASP, 6 runs (98 atoms): 600 to 907 s each on 16 vCPUs (AMD EPYC, Intel Xeon).", "HSE06 levels in VASP, 4 runs (98 atoms): 106 to 138 s each on 16 vCPUs (AMD EPYC, Intel Xeon).", "r²SCAN optical spectrum in VASP, 4 runs (98 atoms): 257 to 513 s each on 16 vCPUs (AMD EPYC, Intel Xeon)."]}